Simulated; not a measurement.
{"formula": "MnZrSe4", "space_group": "P2/m", "property": "relaxed structure and formation energy", "method": {"name": "r²SCAN+rVV10", "program": "dft", "known_error": "On layered crystals in our tests, it missed measured formation enthalpies by 0.08 eV per atom and volumes by 1.9% on average. Its competing phases and elements may have used any of our builds. Put on one zero, their energies agreed within 0.13 meV per atom in nine of ten, but about one magnetic run in fifty ended in another state."}, "notes": ["A learned potential took the relaxation's first steps, and DFT finished it. No distortion of lower symmetry was looked for, except any that an order of spins or orbitals brings, so the crystal may be unstable against one.", "The hull is built from a list of measured and predicted phases of these elements, in the same method. Most of those were relaxed by a learned potential and then loosely by DFT, which in a few left the potential's cell as it was.", "In our tests the cohesive energies of 22 transition metals missed by 0.4 eV per atom on average, and a compound carries its elements' errors in proportion.", "A label such as Se1 counts that element's sites, in the structure's order.", "The formation energy is relative to antiferromagnetic δ-Mn (lower in r²SCAN+rVV10 than its usual form), ω-Zr (lower in r²SCAN+rVV10 than its usual form) and trigonal Se.", "Our list of phases has no other structure of this formula, so none was compared.", "r²SCAN+rVV10 can give a metal moments that are too large, or that the real one lacks, and can choose the wrong order."], "caution": "Some of these results are doubtful; see the notes after them.", "values": {"formation_energy_eV_per_atom": -1.06, "energy_above_hull_meV_per_atom": 79, "cohesive_energy_eV_per_atom": 4.44, "band_gap_eV": 0.0, "states_at_fermi_level_per_eV_per_atom": 0.05, "unenhanced_sommerfeld_coefficient_mJ_per_K2_per_mol_of_atoms": 0.13, "density_g_per_cm3": 5.47, "volume_Å3_per_atom": 23.37, "magnetic_order": "antiferromagnetic", "kind_of_order_is_decided_in_this_method": false, "net_moment_μB_per_formula_unit": 0.0, "dimensions_of_bonding": 2, "is_polar": false, "nearest_neighbours_Å": {"Mn–Se": 2.52, "Zr–Se": 2.67}, "neighbours": {"Mn": "6 Se (4 at 2.52 and 2 at 2.54 Å) [MnSe₆ octahedron, angles 86 to 94°]", "Zr": "6 Se at 2.67 Å [ZrSe₆ octahedron]", "Se1": "1 Mn at 2.54 Å and 2 Zr at 2.67 Å", "Se2": "2 Mn at 2.52 Å and 1 Zr at 2.67 Å"}, "shortest_distances_of_other_pairs_Å": {"Mn–Zr": 3.64, "Mn–Mn": 3.69, "Zr–Zr": 3.69}, "lowest_mixture_of_other_formulas": [{"formula": "ZrSe3", "space_group": "P2_1/m", "share_of_atoms": 0.667, "formation_energy_eV_per_atom": -1.243, "structure_is_from": "the Materials Project"}, {"formula": "MnSe", "space_group": "P6_3/mmc", "share_of_atoms": 0.333, "formation_energy_eV_per_atom": -0.93, "structure_is_from": "the Materials Project"}], "energy_above_that_mixture_meV_per_atom": 79}, "structure": {"cell": {"a": 6.282, "b": 3.687, "c": 6.054, "beta": 90.74}, "sites": [["Mn", "1a", 0, 0, 0], ["Zr", "1e", 0.5, 0.5, 0], ["Se", "2m", 0.315, 0, 0.7414], ["Se", "2n", 0.1468, 0.5, 0.2411]], "relaxed_in": "r²SCAN+rVV10", "before_relaxation": {"source": "a calculated one from the Alexandria database", "space_group": "P2/m", "cell": {"a": 6.256, "b": 3.677, "c": 6.677, "beta": 90.17}, "sites": [["Mn", "1a", 0, 0, 0], ["Zr", "1e", 0.5, 0.5, 0], ["Se", "2m", 0.3152, 0, 0.7614], ["Se", "2n", 0.1426, 0.5, 0.2231]]}}, "notes_on_the_results": {"notes": ["The states at the Fermi level are averaged over about 0.1 eV. Its bands overlap so little that this average may be what gives it most of them, so they and the Sommerfeld coefficient are only rough.", "Through its 6 Se, Mn shares edges with 2 Mn and 4 Zr. Through its 6 Se, Zr shares edges with 4 Mn and 2 Zr.", "The strongest bonds, judged by their lengths, form layers, and the shortest contact between those is Se–Se at 3.66 Å.", "The magnetic order is undecided, since the lowest states are too close to rank with confidence.", "Any gap is under 0.05 eV, as the valence and conduction bands touch or nearly do. They are at most 0.01 eV apart.", "Its bands, in r²SCAN+rVV10, touch or overlap only slightly, and that functional can close a real gap."]}, "run_times": {"relaxation_and_ground_state": ["The learned potential PET-OMat, first guess at the structure, which DFT may not use (6 atoms): 8 s on 4 vCPUs (Intel Xeon).", "r²SCAN+rVV10 single point, 3 runs (6 atoms, spin-polarised): from 17 s (60 k-points) to 41 s (216 k-points, light settings) on 4 vCPUs, summing to 83 s.", "r²SCAN+rVV10 single point, 17 runs (spin-polarised, light settings): from 7 s (6 atoms, 240 k-points) to 24 s (24 atoms, 56 k-points) on 16 vCPUs, summing to 3.2 min.", "r²SCAN+rVV10 relaxation, 4 runs (spin-polarised): from 28 s (6 atoms, 240 k-points, 8 steps) to 50 s (6 atoms, 648 k-points, 6 steps) on 16 vCPUs (AMD EPYC), summing to 2.4 min.", "r²SCAN+rVV10 single point with band energies, 3 runs (12 atoms, 324 k-points, spin-polarised): from 30 s (bands at 20 k-points) to 49 s (bands at 241 k-points) on 16 vCPUs (AMD EPYC), summing to 1.8 min.", "Together these used 2.1 vCPU-hours."]}}